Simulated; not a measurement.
{"formula": "Mg3IrGa3Ge2", "space_group": "P-62m", "property": "relaxed structure and formation energy", "method": {"name": "r²SCAN", "program": "dft", "known_error": "On alloys and other crystals with few anions or none in our tests, it missed measured formation enthalpies by 0.05 eV per atom and volumes by 1.5% on average. Its competing phases and elements may have used any of our builds. Put on one zero, their energies agreed within 0.13 meV per atom in nine of ten, but about one magnetic run in fifty ended in another state."}, "notes": ["A learned potential took the relaxation's first steps, and DFT finished it. No distortion of lower symmetry was looked for, except any that an order of spins or orbitals brings, so the crystal may be unstable against one.", "The values with spin–orbit coupling rest on a further run, with no atom moved. All the others leave it out.", "The hull is built from a list of measured and predicted phases of these elements, in the same method. Most of those were relaxed by a learned potential and then loosely by DFT, which in a few left the potential's cell as it was.", "In our tests the cohesive energies of 22 transition metals missed by 0.4 eV per atom on average, and a compound carries its elements' errors in proportion.", "The states at the Fermi level are averaged over about 0.1 eV.", "Our list of phases has no other structure of this formula, so none was compared."], "structure": {"cell": {"a": 6.798, "c": 3.937}, "sites": [["Mg", "3f", 0.3965, 0, 0], ["Ir", "1a", 0, 0, 0], ["Ga", "3g", 0.7554, 0, 0.5], ["Ge", "2d", "1/3", "2/3", 0.5]], "relaxed_in": "r²SCAN", "before_relaxation": {"source": "a calculated one from the Alexandria database", "space_group": "P-62m", "cell": {"a": 6.862, "c": 3.985}, "sites": [["Mg", "3f", 0.3954, 0, 0], ["Ir", "1a", 0, 0, 0], ["Ga", "3g", 0.7559, 0, 0.5], ["Ge", "2d", "1/3", "2/3", 0.5]]}}, "values": {"formation_energy_eV_per_atom": -0.325, "energy_above_hull_meV_per_atom": 39, "cohesive_energy_eV_per_atom": 3.5, "band_gap_eV": 0.0, "states_at_fermi_level_per_eV_per_atom": 0.38, "unenhanced_sommerfeld_coefficient_mJ_per_K2_per_mol_of_atoms": 0.9, "density_g_per_cm3": 6.53, "volume_Å3_per_atom": 17.51, "magnetic_order": "none", "formation_energy_with_spin_orbit_eV_per_atom": -0.32, "band_gap_with_spin_orbit_eV": 0.0, "states_at_fermi_level_with_spin_orbit_per_eV_per_atom": 0.39, "dimensions_of_bonding": 3, "is_polar": false, "nearest_neighbours_Å": {"Ir–Ga": 2.58, "Ga–Ge": 2.62, "Mg–Ir": 2.7}, "neighbours": {"Mg": "1 Ir at 2.70 Å, 4 Ge at 2.87 Å and 6 Ga (4 at 3.07 and 2 at 3.13 Å)", "Ir": "6 Ga at 2.58 Å and 3 Mg at 2.70 Å", "Ga": "2 Ir at 2.58 Å, 2 Ge at 2.62 Å, 2 Ga at 2.88 Å and 6 Mg (4 at 3.07 and 2 at 3.13 Å)", "Ge": "3 Ga at 2.62 Å and 6 Mg at 2.87 Å"}, "shortest_distances_of_other_pairs_Å": {"Mg–Mg": 3.61, "Ge–Ge": 3.92, "Ir–Ir": 3.94}, "lowest_mixture_of_other_formulas": [{"formula": "Mg2Ge", "space_group": "Fm-3m", "share_of_atoms": 0.383, "formation_energy_eV_per_atom": -0.351, "structure_is_from": "the Materials Project"}, {"formula": "MgIrGa2", "space_group": "P2_1/c", "share_of_atoms": 0.311, "formation_energy_eV_per_atom": -0.549, "structure_is_by_analogy": true}, {"formula": "Ir3Ga16", "space_group": "Ccce", "share_of_atoms": 0.211, "formation_energy_eV_per_atom": -0.278, "structure_is_by_analogy": true}, {"formula": "Ge", "share_of_atoms": 0.094}], "energy_above_that_mixture_meV_per_atom": 39}, "notes_on_the_results": {"notes": ["The formation energy is relative to hcp Mg, fcc Ir, α-Ga and diamond Ge.", "No lower state came from starting with parallel or opposed spins."]}, "run_times": {"relaxation_and_ground_state": ["The learned potential PET-MAD, first guess at the structure, which DFT may not use (9 atoms): 13 s on 4 vCPUs (AMD EPYC).", "r²SCAN single point, 10 runs: from 10 s (9 atoms, 225 k-points, light settings) to 35 s (18 atoms, 5×5×5 k-mesh, spin-polarised, light settings) on 4 vCPUs (AMD EPYC), summing to 3.2 min.", "r²SCAN single point (18 atoms, 162 k-points, spin-polarised, light settings): 25 s on 16 vCPUs (AMD EPYC).", "r²SCAN relaxation (9 atoms, 360 k-points, 5 steps): 30 s on 4 vCPUs (AMD EPYC).", "r²SCAN relaxation (9 atoms, 832 k-points, 5 steps): 16 s on 16 vCPUs (AMD EPYC).", "r²SCAN single point with band energies (9 atoms, 360 k-points, bands at 144 k-points): 12 s on 16 vCPUs (AMD EPYC).", "r²SCAN single point with density of states (9 atoms, 200 k-points, 1,600-point k-mesh for the density of states): 26 s on 4 vCPUs (AMD EPYC).", "r²SCAN+SOC single point with density of states (9 atoms, 200 k-points, 1,600-point k-mesh for the density of states): 25 s on 16 vCPUs (AMD EPYC).", "Together these used 38 vCPU-minutes."]}}